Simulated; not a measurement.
{"formula": "TlPb3Br7", "space_group": "C2/m", "property": "spin–orbit splittings at the band edges", "method": {"name": "r²SCAN with spin–orbit coupling", "program": "dft", "known_error": "In our tests on 11 semiconductors with no atom heavier than tellurium, r²SCAN's split-off energies were typically 5% under the measured ones (in Carrier and Wei, arXiv:cond-mat/0403409), while its gaps are usually too narrow, and its spin splittings have had only one test against measurement (Sakano et al., arXiv:1205.3005)."}, "notes": ["The bands, and so the gap, were made self-consistent with spin–orbit coupling, with no atom moved.", "The crystal has an inversion, which with time reversal keeps every level twofold, so no band's spins are split.", "Coordinates of k are in the reciprocal axes of the conventional cell.", "The remaining notes are on the crystal's structure and ground state.", "Without spin–orbit coupling, the gap in r²SCAN+rVV10 of a halide of Tl or Pb is typically about 10% too narrow.", "With spin–orbit coupling a gap in r²SCAN+rVV10 is usually too narrow, so it needn't be nearer the real one than the gap without."], "values": {"r²SCAN_gap_without_the_coupling_eV": 2.96, "r²SCAN_gap_with_the_coupling_eV": 2.43, "valence_top_at": "near k = (0, 0.75, 0)", "conduction_bottom_at": "zone-boundary point k = (1, 0, −0.5)", "valence_spin_splitting_meV": 0, "valence_spin_splitting_coefficient_α_eV_Å": 0, "conduction_spin_splitting_meV": 0, "conduction_spin_splitting_coefficient_α_eV_Å": 0}, "structure": {"cell": {"a": 9.454, "b": 11.163, "c": 7.215, "beta": 107.24}, "sites": [["Tl", "2a", 0, 0, 0], ["Pb", "2b", 0, 0.5, 0], ["Pb", "4h", 0, 0.2701, 0.5], ["Br", "2c", 0, 0, 0.5], ["Br", "4i", 0.338, 0, 0.2976], ["Br", "8j", 0.1787, 0.2913, 0.2138]], "relaxed_in": "r²SCAN+rVV10", "starting_structure": "a calculated one from the Alexandria database"}, "ground_state": {"method": "r²SCAN+rVV10", "program": "dft", "energy_above_hull_meV_per_atom": 58, "magnetic_order": "none"}, "notes_on_the_results": {"notes": ["Without the coupling, neither edge is a threefold level that lies clear of the other bands, so no split-off energy is given."]}, "run_times": {"this_property": ["r²SCAN single point, 2 runs (11 atoms): 9 s (24 k-points) and 30 s (5×5×5 k-mesh) on 4 vCPUs (Intel Xeon).", "r²SCAN single point with band energies, 3 runs (11 atoms, 24 k-points): from 8 s (bands at 76 k-points) to 14 s (bands at 51 k-points) on 16 vCPUs (Intel Xeon), summing to 32 s.", "r²SCAN+SOC single point with band energies (11 atoms, 24 k-points, with a search for the band edges over many further k-points): 15 s on 16 vCPUs (Intel Xeon).", "Together these used 15 vCPU-minutes."]}}